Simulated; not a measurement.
{"material": "amorphous Si₇₈La₂₂ oxynitride with 16% N", "family": "silicate glasses and oxynitrides", "design": {"base": "Si", "second": "La", "second_percent": 22, "third": null, "third_percent": 0, "fourth": null, "fourth_percent": 0, "nitrogen": 16}, "nominal_atomic_percent": {"La": 8.0, "N": 10.18, "O": 53.45, "Si": 28.36}, "method": "One cell of this glass, which learned potentials quenched from the melt and DFT then relaxed. One cell's values scatter about the glass's. Springs kept the hot anions from pairing. So fast a quench leaves more disorder than a real glass has, and the composition may really crystallise or unmix. VASP then calculated the cells in r²SCAN+rVV10 at one k-point, without spin. A cell counts as relaxed if no force is over 0.15 eV/Å. A learned potential proposes how the ions follow a strain or a field, and directions in which it slides are pinned. That can leave one cell's modulus a fifth too high. The moduli are Voigt's averages, an upper bound. Neighbours are counted within 1.32 times the cation's usual distance to its three nearest anions, and their means are over the cations. The mean bond length averages each kind of bond's median. The formation energy is from the elements' crystals and molecules, whose runs had their own cutoff and k-meshes, with no correction. ε∞ and the Born charges are plain r²SCAN's. The spectrum is VASP's r²SCAN+U, with a U of 3 eV on La's 4f shell, in Dudarev's form. It is of independent electrons on a 2×2×2 mesh, with the empty bands raised by HSE06's shift from r²SCAN+U's levels. Tauc's line is fitted where α is 30,000 to 200,000 per cm, and no gap is given where it ends well below the cells' lowest transitions. The index is at 633 nm, from ε∞ in a finite field, with that spectrum's dispersion.", "check_against_measurements": {"summary": "Against measurements on dense films and bulk glasses of oxides and oxynitrides, this method's mean error, and its root-mean-square error in a change, were: density 1% low and 5% (45 cases); Young's modulus 18% low and 21% (29 cases); index 1% high and 3% (34 cases); dielectric constant κ 3% low and 37% (76 cases); Tauc gap 13% low and 23% (31 cases, and 1 with no value). Over amorphous materials of all sorts, they were 1% high and 2% for 50 bond lengths, and 1% high and 13% for 53 coordination numbers. No formation energy or thermal conductivity was compared. Those cases had no U on La, so the Tauc gap and the index with it haven't been compared with measurements.", "properties": {"density": {"bar": "met", "least_change_taken_as_resolved": "12%"}, "Young's modulus": {"bar": "missed, with an error in a change of 21% (23% among films), against a bar of 11% and 64% for predicting no change", "least_change_taken_as_resolved": "26%"}, "refractive index": {"bar": "missed, with an error in a change of 4.1% among films, against a bar of 3.5% and 19% for predicting no change", "least_change_taken_as_resolved": "7%"}, "dielectric constant κ": {"bar": "missed, with an error in a change of 37% (45% among films), against a bar of 15% and 90% for predicting no change", "least_change_taken_as_resolved": "45%"}, "Tauc gap": {"bar": "missed, with an error in a change of 23%, against a bar of 9% and 39% for predicting no change", "least_change_taken_as_resolved": "26%"}, "mean bond length": {"bar": "missed, with an error in a change of 2.7% among films, against a bar of 2% and 22% for predicting no change", "least_change_taken_as_resolved": "4%"}, "mean coordination number": {"bar": "missed, with an error in a change of 13% (15% among films), against a bar of 10% and 69% for predicting no change", "least_change_taken_as_resolved": "17%"}}}, "atoms_in_the_cell": {"La": 8, "N": 10, "O": 53, "Si": 28}, "density_g_per_cm3": 3.585, "youngs_modulus_gpa": 95.292, "mean_coordination": 4.722, "mean_bond_length_angstrom": 1.962, "formation_energy_ev_per_atom": -2.831, "static_dielectric_constant": 8.404, "refractive_index": 1.729, "tauc_gap_ev": 5.389, "bulk_modulus_gpa": 64.712, "shear_modulus_gpa": 37.978, "electronic_dielectric_constant": 2.932, "hse06_gap_between_levels_at_gamma_ev": 4.852, "failures": [], "structure_from_the_learned_potential": {"cubic_cell_side_angstrom": 11.03, "positions_angstrom": {"La": [[8.784, 10.812, 2.926], [7.441, 3.824, 4.887], [1.128, 10.009, 7.902], [1.032, 5.288, 6.345], [10.988, 2.726, 3.866], [10.498, 7.005, 9.605], [3.695, 2.659, 3.121], [2.821, 4.606, 10.041]], "N": [[9.826, 0.376, 9.571], [4.716, 3.12, 5.621], [8.391, 10.685, 7.266], [6.676, 5.817, 9.891], [10.975, 2.692, 10.557], [7.714, 4.598, 7.291], [5.062, 9.767, 2.814], [3.793, 0.826, 1.521], [6.743, 10.124, 5.125], [2.977, 8.981, 8.971]], "O": [[8.853, 8.86, 4.053], [5.949, 0.993, 6.951], [7.125, 3.196, 9.488], [8.573, 5.386, 3.568], [1.696, 6.485, 8.786], [1.914, 9.808, 5.276], [4.237, 11.023, 9.948], [7.979, 1.491, 5.245], [9.518, 10.059, 0.936], [4.455, 6.474, 0.367], [1.198, 2.877, 5.976], [8.682, 2.386, 2.774], [9.8, 3.993, 5.771], [0.831, 1.391, 8.211], [4.254, 6.613, 8.827], [10.356, 8.543, 7.449], [8.534, 6.466, 1.048], [8.402, 9.097, 9.09], [3.195, 1.332, 7.104], [3.5, 9.246, 0.657], [7.278, 1.668, 0.74], [7.916, 8.08, 6.472], [2.533, 2.08, 10.57], [5.167, 4.383, 8.0], [6.544, 7.57, 4.258], [2.269, 9.958, 2.801], [2.066, 1.278, 4.122], [2.128, 3.643, 8.188], [0.649, 5.284, 10.831], [3.236, 5.387, 6.425], [4.748, 6.074, 3.068], [10.299, 5.389, 7.917], [0.792, 0.298, 0.388], [4.506, 0.581, 4.877], [6.112, 2.821, 2.959], [0.234, 9.191, 10.041], [5.451, 8.521, 10.089], [2.375, 6.615, 2.083], [5.546, 5.634, 5.523], [2.323, 7.849, 6.809], [5.054, 2.28, 10.491], [10.757, 6.732, 2.521], [9.167, 4.786, 10.336], [9.639, 2.803, 8.152], [1.433, 7.314, 4.448], [4.017, 7.914, 4.877], [10.094, 4.392, 1.679], [3.55, 4.36, 1.409], [1.273, 2.565, 1.875], [7.254, 4.21, 1.107], [1.171, 4.861, 3.821], [7.036, 0.527, 9.542], [10.933, 0.042, 3.794]], "Si": [[8.333, 10.786, 8.99], [9.423, 5.804, 2.32], [7.809, 5.323, 0.096], [1.171, 6.322, 3.14], [7.302, 0.398, 6.184], [9.327, 4.214, 7.324], [4.599, 4.58, 6.435], [5.366, 10.415, 4.23], [1.5, 10.829, 3.937], [10.511, 1.887, 9.11], [4.041, 9.429, 10.174], [1.159, 1.867, 0.466], [6.627, 1.906, 10.299], [4.595, 1.576, 6.229], [2.474, 8.257, 5.239], [10.581, 10.42, 10.85], [3.674, 10.22, 1.958], [3.807, 5.899, 1.764], [8.808, 8.999, 7.451], [3.906, 1.22, 10.958], [1.894, 2.339, 7.3], [5.162, 6.807, 4.45], [2.905, 7.459, 8.339], [5.331, 6.905, 10.063], [6.699, 4.502, 8.581], [7.582, 8.582, 4.944], [7.35, 2.789, 1.937], [10.513, 4.22, 0.115]]}}, "structure_relaxed_by_dft": {"cubic_cell_side_angstrom": 11.015, "positions_angstrom": {"La": [[8.763, 10.798, 2.892], [7.419, 3.84, 4.886], [1.161, 9.992, 7.897], [1.044, 5.292, 6.332], [10.952, 2.737, 3.865], [10.516, 6.987, 9.59], [3.665, 2.674, 3.114], [2.873, 4.609, 10.006]], "N": [[9.828, 0.339, 9.534], [4.658, 3.149, 5.656], [8.351, 10.652, 7.243], [6.692, 5.821, 9.887], [10.939, 2.668, 10.539], [7.7, 4.59, 7.29], [4.95, 9.691, 2.836], [3.791, 0.822, 1.519], [6.687, 10.085, 5.117], [3.029, 8.96, 8.891]], "O": [[8.817, 8.856, 4.028], [5.908, 0.976, 6.951], [7.141, 3.194, 9.496], [8.585, 5.402, 3.58], [1.703, 6.479, 8.772], [1.898, 9.806, 5.237], [4.213, 0.012, 9.913], [7.912, 1.489, 5.226], [9.526, 10.046, 0.921], [4.557, 6.503, 0.451], [1.21, 2.902, 5.953], [8.67, 2.399, 2.786], [9.768, 3.95, 5.752], [0.815, 1.39, 8.173], [4.256, 6.595, 8.886], [10.363, 8.541, 7.409], [8.536, 6.473, 1.053], [8.412, 9.052, 9.062], [3.167, 1.302, 7.083], [3.457, 9.24, 0.613], [7.281, 1.665, 0.75], [7.904, 8.047, 6.445], [2.538, 2.1, 10.553], [5.156, 4.364, 8.055], [6.518, 7.541, 4.229], [2.181, 9.96, 2.736], [2.055, 1.28, 4.115], [2.14, 3.626, 8.177], [0.684, 5.257, 10.815], [3.259, 5.479, 6.559], [4.703, 5.983, 3.145], [10.311, 5.343, 7.896], [0.825, 0.291, 0.339], [4.504, 0.622, 4.846], [6.094, 2.822, 2.957], [0.267, 9.15, 10.027], [5.47, 8.541, 10.079], [2.402, 6.632, 2.071], [5.544, 5.646, 5.59], [2.262, 7.856, 6.794], [5.063, 2.286, 10.487], [10.766, 6.732, 2.496], [9.171, 4.788, 10.32], [9.592, 2.766, 8.133], [1.425, 7.304, 4.431], [4.0, 7.891, 4.907], [10.084, 4.386, 1.675], [3.552, 4.364, 1.382], [1.257, 2.552, 1.87], [7.253, 4.215, 1.117], [1.214, 4.852, 3.799], [7.041, 0.508, 9.541], [10.885, 0.08, 3.78]], "Si": [[8.327, 10.744, 8.967], [9.428, 5.804, 2.317], [7.815, 5.325, 0.103], [1.193, 6.32, 3.117], [7.255, 0.384, 6.167], [9.311, 4.184, 7.312], [4.585, 4.599, 6.497], [5.318, 10.397, 4.21], [1.468, 10.825, 3.909], [10.484, 1.864, 9.088], [4.042, 9.427, 10.131], [1.158, 1.87, 0.449], [6.632, 1.896, 10.286], [4.569, 1.582, 6.22], [2.452, 8.253, 5.23], [10.592, 10.39, 10.817], [3.615, 10.199, 1.933], [3.829, 5.893, 1.781], [8.806, 8.976, 7.412], [3.905, 1.23, 10.943], [1.885, 2.334, 7.279], [5.142, 6.783, 4.485], [2.925, 7.421, 8.293], [5.359, 6.922, 10.089], [6.705, 4.503, 8.596], [7.55, 8.557, 4.922], [7.34, 2.794, 1.941], [10.52, 4.209, 0.108]]}}, "run_times": ["melt and quench on the learned potential PET-MAD-S 1.6 (with VASP's single points, to correct its pressure), 6 runs (99 atoms): 4,576 to 8,301 s each on 4 vCPUs (AMD EPYC, Intel Xeon).", "r²SCAN+rVV10 relaxation in VASP, 6 runs (99 atoms): 352 to 3,133 s each on 16 vCPUs (AMD EPYC, Intel Xeon).", "r²SCAN response to a field in VASP, 4 runs (99 atoms): 1,913 to 2,752 s each on 16 vCPUs (AMD EPYC).", "r²SCAN+rVV10 force constants in VASP, 4 runs (99 atoms): 773 to 916 s each on 16 vCPUs (AMD EPYC, Intel Xeon).", "r²SCAN+rVV10 elastic constants in VASP, 6 runs (99 atoms): 905 to 3,067 s each on 16 vCPUs (AMD EPYC, Intel Xeon).", "HSE06 levels in VASP, 4 runs (99 atoms): 237 to 408 s each on 16 vCPUs (AMD EPYC).", "r²SCAN response to a field in VASP (again, by damped steps, as the Born charges had missed their sum rule) (99 atoms): 3,582 s on 16 vCPUs (AMD EPYC).", "r²SCAN+U levels in VASP, 4 runs (99 atoms): 174 to 248 s each on 4 vCPUs (AMD EPYC, Intel Xeon).", "r²SCAN+U optical spectrum in VASP, 4 runs (99 atoms): 452 to 605 s each on 16 vCPUs (AMD EPYC, Intel Xeon)."]}